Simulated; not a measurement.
{"material": "amorphous Mg₀.₆Al₀.₄O₁.₂ on 4H-SiC", "family": "amorphous insulators on GaN and silicon carbide", "design": {"channel": "4H-SiC", "host": "Mg", "guest": "Al", "share": 0.4, "nitrogen": 0}, "what": "one periodic stack of amorphous Mg₀.₆Al₀.₄O₁.₂ and 4H-SiC(0001), with two interfaces", "formula": "Al22Mg33C120H24O78Si120", "method": "Quenched from the melt with the learned potential PET-MAD, and partly relaxed in r²SCAN with the channel's inner planes held. The barriers use this stack's line-up, HSE06 edges for the channel, and dielectric-dependent PBE0 edges for the vibrating glass. The channel is two mirrored halves, whose backs are capped with hydrogen and face each other across a gap.", "check_against_measurements": {"summary": "Barriers for holes were compared with 18 photoemission values from three groups, mostly of simple oxides on GaN. A change of insulator within one group's values was 0.63 eV off, against 1.03 eV for predicting no change, but among the metal oxides alone it was hardly better than predicting no change. Barriers for electrons failed the same check (1.6 eV off, no better than no change), and oxynitrides, the interface's own dipole and the other properties are unchecked.", "properties": {"barrier for holes": {"bar": "missed, with an error in a change of 0.63 eV, where 0.5 was allowed and predicting no change gives 1.03", "least_change_taken_as_resolved": "0.65 eV"}}, "failed": {"barrier for electrons": "an error in a change of 1.63 eV, against a bar of 0.50 and 1.60 for predicting no change"}}, "known_limit": "Against 12 measured cases on GaN and SiC, ten of this method's conduction edges were within about 0.8 eV, as often high as low. MgO's was about 3 eV too low, and that of an oxide of Al and Ti 1.5 eV too high. So a change in the barrier for electrons between insulators was no better than predicting none.", "caveats": ["By our own rule, a cell is partly crystallised if its cations' strongest Bragg peak is over half a perfect crystal's. Glassy ones have 0.15 to 0.4 of it, and some lie between.", "The hybrid's gaps of these glasses can miss those of real films by about 2 eV either way. Silica's is 9.9 eV against a measured 8.9 (Afanas'ev and Stesmans, 2000), and MgO's barriers on GaN are 2.3 eV for holes and 0.1 for electrons, against a measured 1.2 and 2.8 (Supardan and colleagues, 2019)."], "why_null": "On GaN, this method put the conduction edge about 3 eV too low for MgO, and 1.5 eV too high for an oxide of Al and Ti, so it gives no barrier for electrons for insulators like those.", "quench_ps": 13.8, "partly_crystallised": false, "strongest_bragg_peak_of_the_cations": 0.38, "barriers_ev": {"electrons": null, "holes": 2.531}, "r2scan_gap_at_one_k_point_ev": 2.89, "largest_force_left_ev_angstrom": 0.136, "structure_from_learned_potential": {"lattice_angstrom": [[9.228, 5.328, 0.0], [-9.228, 5.328, 0.0], [0.0, 0.0, 44.918]], "sites_fractional": [["Si", 0.0044, 0.5045, 0.6114], ["Si", 0.1707, 0.8404, 0.6099], ["Si", 0.0047, 0.0088, 0.6089], ["Si", 0.1681, 0.3381, 0.6093], ["Si", 0.3356, 0.6738, 0.6107], ["Si", 0.3345, 0.1737, 0.6096], ["Si", 0.5039, 0.5075, 0.6104], ["Si", 0.6687, 0.8404, 0.6103], ["Si", 0.5039, 0.0074, 0.6109], ["Si", 0.6702, 0.3411, 0.611], ["Si", 0.8369, 0.6738, 0.6096], ["Si", 0.8376, 0.1762, 0.611], ["C", 0.1684, 0.6714, 0.5968], ["C", 0.3372, 0.0069, 0.5965], ["C", 0.1697, 0.1733, 0.5951], ["C", 0.336, 0.5061, 0.5968], ["C", 0.5019, 0.8394, 0.5966], ["C", 0.5032, 0.3398, 0.5967], ["C", 0.6693, 0.6732, 0.5963], ["C", 0.8355, 0.0072, 0.5968], ["C", 0.6699, 0.1735, 0.597], ["C", 0.8376, 0.5055, 0.597], ["C", 0.0035, 0.84, 0.596], ["C", 0.0024, 0.3391, 0.5962], ["Si", 0.1667, 0.6671, 0.5543], ["Si", 0.3341, 0.0011, 0.5541], ["Si", 0.1671, 0.1677, 0.5535], ["Si", 0.3338, 0.5011, 0.5542], ["Si", 0.5001, 0.8342, 0.5543], ["Si", 0.5006, 0.3344, 0.5542], ["Si", 0.6669, 0.6676, 0.5541], ["Si", 0.8333, 0.0012, 0.5542], ["Si", 0.6671, 0.1677, 0.5544], ["Si", 0.8342, 0.5007, 0.5544], ["Si", 0.0005, 0.8342, 0.5539], ["Si", 1.0, 0.3342, 0.554], ["C", 0.1667, 0.5, 0.5401], ["C", 0.3333, 0.8333, 0.5401], ["C", 0.1667, 1.0, 0.5401], ["C", 0.3333, 0.3333, 0.5401], ["C", 0.5, 0.6667, 0.5401], ["C", 0.5, 0.1667, 0.5401], ["C", 0.6667, 0.5, 0.5401], ["C", 0.8333, 0.8333, 0.5401], ["C", 0.6667, 1.0, 0.5401], ["C", 0.8333, 0.3333, 0.5401], ["C", 0.0, 0.6667, 0.5401], ["C", 0.0, 0.1667, 0.5401], ["Si", 0.1667, 0.5, 0.498], ["Si", 0.3333, 0.8333, 0.498], ["Si", 0.1667, 1.0, 0.498], ["Si", 0.3333, 0.3333, 0.498], ["Si", 0.5, 0.6667, 0.498], ["Si", 0.5, 0.1667, 0.498], ["Si", 0.6667, 0.5, 0.498], ["Si", 0.8333, 0.8333, 0.498], ["Si", 0.6667, 1.0, 0.498], ["Si", 0.8333, 0.3333, 0.498], ["Si", 0.0, 0.6667, 0.498], ["Si", 0.0, 0.1667, 0.498], ["C", 0.1667, 0.6667, 0.4839], ["C", 0.3333, 0.0, 0.4839], ["C", 0.1667, 0.1667, 0.4839], ["C", 0.3333, 0.5, 0.4839], ["C", 0.5, 0.8333, 0.4839], ["C", 0.5, 0.3333, 0.4839], ["C", 0.6667, 0.6667, 0.4839], ["C", 0.8333, 0.0, 0.4839], ["C", 0.6667, 0.1667, 0.4839], ["C", 0.8333, 0.5, 0.4839], ["C", 0.0, 0.8333, 0.4839], ["C", 0.0, 0.3333, 0.4839], ["Si", 0.1667, 0.6667, 0.4419], ["Si", 0.3333, 0.0, 0.4419], ["Si", 0.1667, 0.1667, 0.4419], ["Si", 0.3333, 0.5, 0.4419], ["Si", 0.5, 0.8333, 0.4419], ["Si", 0.5, 0.3333, 0.4419], ["Si", 0.6667, 0.6667, 0.4419], ["Si", 0.8333, 0.0, 0.4419], ["Si", 0.6667, 0.1667, 0.4419], ["Si", 0.8333, 0.5, 0.4419], ["Si", 0.0, 0.8333, 0.4419], ["Si", 0.0, 0.3333, 0.4419], ["C", 1.0, 0.5, 0.428], ["C", 0.1667, 0.8333, 0.428], ["C", 0.0, 0.0, 0.428], ["C", 0.1667, 0.3333, 0.428], ["C", 0.3333, 0.6667, 0.428], ["C", 0.3333, 0.1667, 0.428], ["C", 0.5, 0.5, 0.428], ["C", 0.6667, 0.8333, 0.428], ["C", 0.5, 1.0, 0.428], ["C", 0.6667, 0.3333, 0.428], ["C", 0.8333, 0.6667, 0.428], ["C", 0.8333, 0.1667, 0.428], ["Si", 1.0, 0.5, 0.3859], ["Si", 0.1667, 0.8333, 0.3859], ["Si", 0.0, 0.0, 0.3859], ["Si", 0.1667, 0.3333, 0.3859], ["Si", 0.3333, 0.6667, 0.3859], ["Si", 0.3333, 0.1667, 0.3859], ["Si", 0.5, 0.5, 0.3859], ["Si", 0.6667, 0.8333, 0.3859], ["Si", 0.5, 1.0, 0.3859], ["Si", 0.6667, 0.3333, 0.3859], ["Si", 0.8333, 0.6667, 0.3859], ["Si", 0.8333, 0.1667, 0.3859], ["C", 0.1667, 0.6667, 0.3718], ["C", 0.3333, 0.0, 0.3718], ["C", 0.1667, 0.1667, 0.3718], ["C", 0.3333, 0.5, 0.3718], ["C", 0.5, 0.8333, 0.3718], ["C", 0.5, 0.3333, 0.3718], ["C", 0.6667, 0.6667, 0.3718], ["C", 0.8333, 0.0, 0.3718], ["C", 0.6667, 0.1667, 0.3718], ["C", 0.8333, 0.5, 0.3718], ["C", 0.0, 0.8333, 0.3718], ["C", 0.0, 0.3333, 0.3718], ["H", 0.1667, 0.6667, 0.348], ["H", 0.3333, 0.0, 0.348], ["H", 0.1667, 0.1667, 0.348], ["H", 0.3333, 0.5, 0.348], ["H", 0.5, 0.8333, 0.348], ["H", 0.5, 0.3333, 0.348], ["H", 0.6667, 0.6667, 0.348], ["H", 0.8333, 0.0, 0.348], ["H", 0.6667, 0.1667, 0.348], ["H", 0.8333, 0.5, 0.348], ["H", 0.0, 0.8333, 0.348], ["H", 0.0, 0.3333, 0.348], ["Si", 0.9979, 0.4974, 0.9999], ["Si", 0.1636, 0.8301, 0.9991], ["Si", 0.9971, 0.9982, 0.0016], ["Si", 0.1687, 0.3339, 0.0009], ["Si", 0.3327, 0.6632, 0.0011], ["Si", 0.3294, 0.1637, 0.0], ["Si", 0.5016, 0.4987, 0.9993], ["Si", 0.6659, 0.8331, 0.0013], ["Si", 0.4981, 0.9965, 0.0005], ["Si", 0.6647, 0.3339, 0.9992], ["Si", 0.831, 0.6636, 0.9996], ["Si", 0.8321, 0.164, 0.9987], ["C", 0.1658, 0.665, 0.0136], ["C", 0.3315, 0.9982, 0.0132], ["C", 0.1654, 0.1651, 0.0146], ["C", 0.3351, 0.4988, 0.0141], ["C", 0.4986, 0.8317, 0.0148], ["C", 0.497, 0.3304, 0.0133], ["C", 0.666, 0.6656, 0.0137], ["C", 0.8317, 0.9992, 0.0144], ["C", 0.6653, 0.1659, 0.0127], ["C", 0.8312, 0.4982, 0.0143], ["C", 0.9979, 0.8309, 0.0135], ["C", 0.9993, 0.3308, 0.0134], ["Si", 0.1663, 0.6663, 0.0559], ["Si", 0.3331, 0.9997, 0.0559], ["Si", 0.1667, 0.1666, 0.0565], ["Si", 0.3338, 0.4998, 0.0563], ["Si", 0.4997, 0.8331, 0.0566], ["Si", 0.4996, 0.3329, 0.0558], ["Si", 0.6666, 0.6664, 0.056], ["Si", 0.833, 0.0002, 0.0564], ["Si", 0.6667, 0.1669, 0.0556], ["Si", 0.8328, 0.4997, 0.056], ["Si", 0.9995, 0.8324, 0.056], ["Si", 0.9996, 0.3327, 0.0558], ["C", 0.1667, 0.5, 0.0699], ["C", 0.3333, 0.8333, 0.0699], ["C", 0.1667, 1.0, 0.0699], ["C", 0.3333, 0.3333, 0.0699], ["C", 0.5, 0.6667, 0.0699], ["C", 0.5, 0.1667, 0.0699], ["C", 0.6667, 0.5, 0.0699], ["C", 0.8333, 0.8333, 0.0699], ["C", 0.6667, 1.0, 0.0699], ["C", 0.8333, 0.3333, 0.0699], ["C", 0.0, 0.6667, 0.0699], ["C", 0.0, 0.1667, 0.0699], ["Si", 0.1667, 0.5, 0.1121], ["Si", 0.3333, 0.8333, 0.1121], ["Si", 0.1667, 1.0, 0.1121], ["Si", 0.3333, 0.3333, 0.1121], ["Si", 0.5, 0.6667, 0.1121], ["Si", 0.5, 0.1667, 0.1121], ["Si", 0.6667, 0.5, 0.1121], ["Si", 0.8333, 0.8333, 0.1121], ["Si", 0.6667, 1.0, 0.1121], ["Si", 0.8333, 0.3333, 0.1121], ["Si", 0.0, 0.6667, 0.1121], ["Si", 0.0, 0.1667, 0.1121], ["C", 0.1667, 0.6667, 0.1262], ["C", 0.3333, 0.0, 0.1262], ["C", 0.1667, 0.1667, 0.1262], ["C", 0.3333, 0.5, 0.1262], ["C", 0.5, 0.8333, 0.1262], ["C", 0.5, 0.3333, 0.1262], ["C", 0.6667, 0.6667, 0.1262], ["C", 0.8333, 0.0, 0.1262], ["C", 0.6667, 0.1667, 0.1262], ["C", 0.8333, 0.5, 0.1262], ["C", 0.0, 0.8333, 0.1262], ["C", 0.0, 0.3333, 0.1262], ["Si", 0.1667, 0.6667, 0.1682], ["Si", 0.3333, 0.0, 0.1682], ["Si", 0.1667, 0.1667, 0.1682], ["Si", 0.3333, 0.5, 0.1682], ["Si", 0.5, 0.8333, 0.1682], ["Si", 0.5, 0.3333, 0.1682], ["Si", 0.6667, 0.6667, 0.1682], ["Si", 0.8333, 0.0, 0.1682], ["Si", 0.6667, 0.1667, 0.1682], ["Si", 0.8333, 0.5, 0.1682], ["Si", 0.0, 0.8333, 0.1682], ["Si", 0.0, 0.3333, 0.1682], ["C", 1.0, 0.5, 0.1821], ["C", 0.1667, 0.8333, 0.1821], ["C", 0.0, 0.0, 0.1821], ["C", 0.1667, 0.3333, 0.1821], ["C", 0.3333, 0.6667, 0.1821], ["C", 0.3333, 0.1667, 0.1821], ["C", 0.5, 0.5, 0.1821], ["C", 0.6667, 0.8333, 0.1821], ["C", 0.5, 1.0, 0.1821], ["C", 0.6667, 0.3333, 0.1821], ["C", 0.8333, 0.6667, 0.1821], ["C", 0.8333, 0.1667, 0.1821], ["Si", 1.0, 0.5, 0.2242], ["Si", 0.1667, 0.8333, 0.2242], ["Si", 0.0, 0.0, 0.2242], ["Si", 0.1667, 0.3333, 0.2242], ["Si", 0.3333, 0.6667, 0.2242], ["Si", 0.3333, 0.1667, 0.2242], ["Si", 0.5, 0.5, 0.2242], ["Si", 0.6667, 0.8333, 0.2242], ["Si", 0.5, 1.0, 0.2242], ["Si", 0.6667, 0.3333, 0.2242], ["Si", 0.8333, 0.6667, 0.2242], ["Si", 0.8333, 0.1667, 0.2242], ["C", 0.1667, 0.6667, 0.2383], ["C", 0.3333, 0.0, 0.2383], ["C", 0.1667, 0.1667, 0.2383], ["C", 0.3333, 0.5, 0.2383], ["C", 0.5, 0.8333, 0.2383], ["C", 0.5, 0.3333, 0.2383], ["C", 0.6667, 0.6667, 0.2383], ["C", 0.8333, 0.0, 0.2383], ["C", 0.6667, 0.1667, 0.2383], ["C", 0.8333, 0.5, 0.2383], ["C", 0.0, 0.8333, 0.2383], ["C", 0.0, 0.3333, 0.2383], ["H", 0.1667, 0.6667, 0.2621], ["H", 0.3333, 0.0, 0.2621], ["H", 0.1667, 0.1667, 0.2621], ["H", 0.3333, 0.5, 0.2621], ["H", 0.5, 0.8333, 0.2621], ["H", 0.5, 0.3333, 0.2621], ["H", 0.6667, 0.6667, 0.2621], ["H", 0.8333, 0.0, 0.2621], ["H", 0.6667, 0.1667, 0.2621], ["H", 0.8333, 0.5, 0.2621], ["H", 0.0, 0.8333, 0.2621], ["H", 0.0, 0.3333, 0.2621], ["O", 0.0947, 0.1514, 0.913], ["O", 0.7327, 0.6417, 0.8523], ["O", 0.9747, 0.3789, 0.7534], ["O", 0.9961, 0.8547, 0.744], ["O", 0.8239, 0.7199, 0.7965], ["O", 0.6774, 0.0069, 0.6989], ["Mg", 0.8353, 0.0116, 0.6715], ["O", 0.9909, 0.495, 0.964], ["O", 0.0854, 0.6639, 0.9022], ["O", 0.8393, 0.6798, 0.646], ["Al", 0.4967, 0.8225, 0.9485], ["O", 0.4993, 0.1855, 0.6963], ["O", 0.3709, 0.7581, 0.8041], ["O", 0.6989, 0.5627, 0.7001], ["Al", 0.2108, 0.7421, 0.8179], ["Mg", 0.5, 0.8449, 0.6743], ["Mg", 0.2877, 0.0468, 0.7893], ["Mg", 0.9912, 0.7178, 0.7739], ["Mg", 0.6329, 0.7293, 0.8883], ["O", 0.3347, 0.677, 0.6475], ["O", 0.4841, 0.6743, 0.7009], ["O", 0.6667, 0.3466, 0.9625], ["Al", 0.8027, 0.8742, 0.7832], ["O", 0.1748, 0.8462, 0.6465], ["O", 0.0836, 0.4431, 0.8587], ["Al", 0.1776, 0.833, 0.8832], ["O", 0.0724, 0.5657, 0.8033], ["Al", 0.9598, 0.4865, 0.8889], ["O", 0.4847, 0.9733, 0.9633], ["O", 0.8588, 0.5614, 0.7453], ["O", 0.8253, 0.6539, 0.9628], ["O", 0.62, 0.5538, 0.9075], ["Al", 0.6745, 0.5769, 0.8151], ["Mg", 0.1034, 0.1677, 0.8233], ["O", 0.0109, 0.1773, 0.6904], ["O", 0.2922, 0.2195, 0.8086], ["O", 0.4954, 0.7863, 0.9118], ["Mg", 0.3473, 0.4038, 0.783], ["O", 0.2511, 0.4473, 0.9015], ["O", 0.9377, 0.3241, 0.9057], ["O", 0.8279, 0.1582, 0.9623], ["Al", 0.677, 0.5074, 0.941], ["Mg", 0.514, 0.0781, 0.7313], ["Mg", 0.0119, 0.0294, 0.7228], ["O", 0.3261, 0.1789, 0.6464], ["Mg", 0.7946, 0.0401, 0.8365], ["O", 0.0088, 0.4988, 0.6488], ["O", 0.8469, 0.4645, 0.8592], ["Al", 0.0038, 0.3383, 0.6764], ["Al", 0.6666, 0.2676, 0.792], ["O", 0.8541, 0.8552, 0.6958], ["O", 0.1596, 0.8293, 0.9627], ["Mg", 0.3296, 0.9914, 0.9426], ["O", 0.8041, 0.264, 0.8156], ["Mg", 0.8293, 0.991, 0.9402], ["Mg", 0.3398, 0.5158, 0.6701], ["O", 0.8505, 0.3529, 0.6964], ["O", 0.5081, 0.5141, 0.6474], ["O", 0.5073, 0.0123, 0.6478], ["O", 0.4993, 0.1134, 0.8046], ["Mg", 0.3404, 0.0154, 0.6715], ["Mg", 0.7019, 0.2479, 0.857], ["Al", 0.9942, 0.0111, 0.8866], ["Al", 0.0809, 0.3068, 0.8892], ["Al", 0.2524, 0.3983, 0.725], ["Al", 0.1665, 0.1793, 0.6699], ["O", 0.8208, 0.9089, 0.9006], ["O", 0.1632, 0.3327, 0.6462], ["Al", 0.1265, 0.5459, 0.7655], ["O", 0.2531, 0.7701, 0.8559], ["O", 0.9998, 0.014, 0.9648], ["O", 0.2763, 0.5287, 0.7554], ["O", 0.6933, 0.7777, 0.75], ["O", 0.3283, 0.0479, 0.748], ["Al", 0.9908, 0.397, 0.8235], ["O", 0.3051, 0.1481, 0.9624], ["O", 0.3146, 0.3309, 0.692], ["O", 0.0096, 0.1533, 0.8619], ["O", 0.8521, 0.0458, 0.7568], ["O", 0.5049, 0.5661, 0.8069], ["Al", 0.832, 0.3912, 0.7347], ["Al", 0.7025, 0.4934, 0.8785], ["Al", 0.1548, 0.1651, 0.9492], ["O", 0.1677, 0.4747, 0.6974], ["O", 0.514, 0.4988, 0.9626], ["O", 0.0066, 0.7012, 0.6946], ["Mg", 0.5698, 0.5904, 0.7295], ["O", 0.6591, 0.8811, 0.8066], ["Mg", 0.3489, 0.2076, 0.7233], ["O", 0.8437, 0.1888, 0.6481], ["Mg", 0.1808, 0.8701, 0.7254], ["O", 0.1725, 0.7148, 0.7521], ["O", 0.1732, 0.0373, 0.6945], ["Mg", 0.5237, 0.9491, 0.7916], ["O", 0.3299, 0.8478, 0.6982], ["O", 0.063, 0.9033, 0.8712], ["O", 0.4833, 0.7149, 0.858], ["O", 0.9324, 0.9852, 0.8131], ["O", 0.6606, 0.8453, 0.9645], ["O", 0.6553, 0.0522, 0.8616], ["Mg", 0.2849, 0.6052, 0.8749], ["Mg", 0.3513, 0.5022, 0.9386], ["Mg", 0.834, 0.3288, 0.9413], ["O", 0.6364, 0.4037, 0.8053], ["Mg", 0.3601, 0.7328, 0.7317], ["O", 0.5289, 0.9168, 0.7496], ["Al", 0.5007, 0.7192, 0.8199], ["O", 0.1891, 0.3324, 0.9642], ["O", 0.3355, 0.9548, 0.9017], ["Mg", 0.8427, 0.5195, 0.6721], ["Mg", 0.466, 0.2646, 0.8303], ["O", 0.1359, 0.8506, 0.8074], ["O", 0.6688, 0.8457, 0.6472], ["Mg", 0.5053, 0.3483, 0.6716], ["O", 0.136, 0.2297, 0.7452], ["Al", 0.9929, 0.2285, 0.7651], ["Al", 0.8713, 0.705, 0.7191], ["Mg", 0.672, 0.1826, 0.6741], ["Mg", 0.9528, 0.8219, 0.8322], ["O", 0.0647, 0.3029, 0.8013], ["Al", 0.687, 0.9294, 0.7335], ["O", 0.6816, 0.2482, 0.7536], ["O", 0.4187, 0.4026, 0.7431], ["Mg", 0.6791, 0.6914, 0.6709], ["O", 0.8109, 0.4853, 0.9154], ["O", 0.0157, 0.022, 0.6455], ["O", 0.6721, 0.349, 0.6479], ["O", 0.567, 0.3167, 0.8669], ["Mg", 0.0116, 0.8557, 0.6684], ["Mg", 0.4796, 0.9074, 0.8793], ["Mg", 0.1686, 0.6803, 0.674], ["Mg", 0.9987, 0.657, 0.9414], ["O", 0.3517, 0.6632, 0.9644]]}, "structure_after_r2scan": {"lattice_angstrom": [[9.228, 5.328, 0.0], [-9.228, 5.328, 0.0], [0.0, 0.0, 44.918]], "sites_fractional": [["Si", 0.0025, 0.5002, 0.6113], ["Si", 0.1687, 0.8363, 0.61], ["Si", 0.0028, 0.0045, 0.6089], ["Si", 0.166, 0.3338, 0.6094], ["Si", 0.3337, 0.6696, 0.6108], ["Si", 0.3323, 0.1696, 0.6097], ["Si", 0.5018, 0.5033, 0.6104], ["Si", 0.6667, 0.8361, 0.6103], ["Si", 0.5017, 0.0031, 0.611], ["Si", 0.668, 0.337, 0.611], ["Si", 0.8347, 0.6696, 0.6097], ["Si", 0.8356, 0.172, 0.611], ["C", 0.1667, 0.6677, 0.5968], ["C", 0.3352, 0.0031, 0.5965], ["C", 0.1678, 0.1694, 0.5951], ["C", 0.3339, 0.502, 0.5968], ["C", 0.5001, 0.8355, 0.5966], ["C", 0.5011, 0.3357, 0.5967], ["C", 0.6673, 0.6692, 0.5962], ["C", 0.8338, 0.0032, 0.5968], ["C", 0.668, 0.1696, 0.597], ["C", 0.8357, 0.5017, 0.597], ["C", 0.0015, 0.836, 0.596], ["C", 0.0008, 0.3352, 0.5962], ["Si", 0.1665, 0.6668, 0.5545], ["Si", 0.334, 0.0009, 0.5544], ["Si", 0.1671, 0.1674, 0.5537], ["Si", 0.3337, 0.5008, 0.5544], ["Si", 0.5, 0.834, 0.5545], ["Si", 0.5004, 0.334, 0.5544], ["Si", 0.6667, 0.6674, 0.5543], ["Si", 0.8332, 0.0009, 0.5544], ["Si", 0.667, 0.1675, 0.5546], ["Si", 0.8341, 0.5003, 0.5546], ["Si", 0.0004, 0.834, 0.5541], ["Si", 0.9999, 0.3339, 0.5542], ["C", 0.1667, 0.5, 0.5401], ["C", 0.3333, 0.8333, 0.5401], ["C", 0.1667, 1.0, 0.5401], ["C", 0.3333, 0.3333, 0.5401], ["C", 0.5, 0.6667, 0.5401], ["C", 0.5, 0.1667, 0.5401], ["C", 0.6667, 0.5, 0.5401], ["C", 0.8333, 0.8333, 0.5401], ["C", 0.6667, 1.0, 0.5401], ["C", 0.8333, 0.3333, 0.5401], ["C", 0.0, 0.6667, 0.5401], ["C", 0.0, 0.1667, 0.5401], ["Si", 0.1667, 0.5, 0.498], ["Si", 0.3333, 0.8333, 0.498], ["Si", 0.1667, 1.0, 0.498], ["Si", 0.3333, 0.3333, 0.498], ["Si", 0.5, 0.6667, 0.498], ["Si", 0.5, 0.1667, 0.498], ["Si", 0.6667, 0.5, 0.498], ["Si", 0.8333, 0.8333, 0.498], ["Si", 0.6667, 1.0, 0.498], ["Si", 0.8333, 0.3333, 0.498], ["Si", 0.0, 0.6667, 0.498], ["Si", 0.0, 0.1667, 0.498], ["C", 0.1667, 0.6667, 0.4839], ["C", 0.3333, 0.0, 0.4839], ["C", 0.1667, 0.1667, 0.4839], ["C", 0.3333, 0.5, 0.4839], ["C", 0.5, 0.8333, 0.4839], ["C", 0.5, 0.3333, 0.4839], ["C", 0.6667, 0.6667, 0.4839], ["C", 0.8333, 0.0, 0.4839], ["C", 0.6667, 0.1667, 0.4839], ["C", 0.8333, 0.5, 0.4839], ["C", 0.0, 0.8333, 0.4839], ["C", 0.0, 0.3333, 0.4839], ["Si", 0.1667, 0.6667, 0.4419], ["Si", 0.3333, 0.0, 0.4419], ["Si", 0.1667, 0.1667, 0.4419], ["Si", 0.3333, 0.5, 0.4419], ["Si", 0.5, 0.8333, 0.4419], ["Si", 0.5, 0.3333, 0.4419], ["Si", 0.6667, 0.6667, 0.4419], ["Si", 0.8333, 0.0, 0.4419], ["Si", 0.6667, 0.1667, 0.4419], ["Si", 0.8333, 0.5, 0.4419], ["Si", 0.0, 0.8333, 0.4419], ["Si", 0.0, 0.3333, 0.4419], ["C", 1.0, 0.5, 0.428], ["C", 0.1667, 0.8333, 0.428], ["C", 0.0, 0.0, 0.428], ["C", 0.1667, 0.3333, 0.428], ["C", 0.3333, 0.6667, 0.428], ["C", 0.3333, 0.1667, 0.428], ["C", 0.5, 0.5, 0.428], ["C", 0.6667, 0.8333, 0.428], ["C", 0.5, 1.0, 0.428], ["C", 0.6667, 0.3333, 0.428], ["C", 0.8333, 0.6667, 0.428], ["C", 0.8333, 0.1667, 0.428], ["Si", 1.0, 0.5, 0.3859], ["Si", 0.1667, 0.8333, 0.3859], ["Si", 0.0, 0.0, 0.3859], ["Si", 0.1667, 0.3333, 0.3859], ["Si", 0.3333, 0.6667, 0.3859], ["Si", 0.3333, 0.1667, 0.3859], ["Si", 0.5, 0.5, 0.3859], ["Si", 0.6667, 0.8333, 0.3859], ["Si", 0.5, 1.0, 0.3859], ["Si", 0.6667, 0.3333, 0.3859], ["Si", 0.8333, 0.6667, 0.3859], ["Si", 0.8333, 0.1667, 0.3859], ["C", 0.1667, 0.6667, 0.3718], ["C", 0.3333, 0.0, 0.3718], ["C", 0.1667, 0.1667, 0.3718], ["C", 0.3333, 0.5, 0.3718], ["C", 0.5, 0.8333, 0.3718], ["C", 0.5, 0.3333, 0.3718], ["C", 0.6667, 0.6667, 0.3718], ["C", 0.8333, 0.0, 0.3718], ["C", 0.6667, 0.1667, 0.3718], ["C", 0.8333, 0.5, 0.3718], ["C", 0.0, 0.8333, 0.3718], ["C", 0.0, 0.3333, 0.3718], ["H", 0.1667, 0.6667, 0.348], ["H", 0.3333, 0.0, 0.348], ["H", 0.1667, 0.1667, 0.348], ["H", 0.3333, 0.5, 0.348], ["H", 0.5, 0.8333, 0.348], ["H", 0.5, 0.3333, 0.348], ["H", 0.6667, 0.6667, 0.348], ["H", 0.8333, 0.0, 0.348], ["H", 0.6667, 0.1667, 0.348], ["H", 0.8333, 0.5, 0.348], ["H", 0.0, 0.8333, 0.348], ["H", 0.0, 0.3333, 0.348], ["Si", 0.9971, 0.495, 0.9995], ["Si", 0.1626, 0.8276, 0.9986], ["Si", 0.9963, 0.9957, 0.0012], ["Si", 0.1677, 0.3313, 0.0004], ["Si", 0.3317, 0.6606, 0.0007], ["Si", 0.329, 0.1614, 0.9996], ["Si", 0.5008, 0.4962, 0.999], ["Si", 0.6651, 0.8307, 0.0009], ["Si", 0.4974, 0.9939, 0.9999], ["Si", 0.6641, 0.3313, 0.999], ["Si", 0.8299, 0.6613, 0.9993], ["Si", 0.8311, 0.1615, 0.9985], ["C", 0.1652, 0.6628, 0.0133], ["C", 0.331, 0.9958, 0.0129], ["C", 0.1648, 0.1628, 0.0143], ["C", 0.3339, 0.4962, 0.0139], ["C", 0.4978, 0.8293, 0.0145], ["C", 0.4964, 0.3281, 0.0131], ["C", 0.6651, 0.6637, 0.0135], ["C", 0.831, 0.9967, 0.0142], ["C", 0.6642, 0.1632, 0.0125], ["C", 0.8308, 0.4963, 0.0141], ["C", 0.9972, 0.8287, 0.0133], ["C", 0.9988, 0.3287, 0.0131], ["Si", 0.1663, 0.6662, 0.0556], ["Si", 0.333, 0.9996, 0.0556], ["Si", 0.1666, 0.1664, 0.0562], ["Si", 0.3337, 0.4996, 0.056], ["Si", 0.4996, 0.8329, 0.0562], ["Si", 0.4994, 0.3325, 0.0556], ["Si", 0.6665, 0.6662, 0.0557], ["Si", 0.8329, 0.9999, 0.0561], ["Si", 0.6665, 0.1667, 0.0553], ["Si", 0.8328, 0.4995, 0.0557], ["Si", 0.9993, 0.8322, 0.0556], ["Si", 0.9996, 0.3325, 0.0555], ["C", 0.1667, 0.5, 0.0699], ["C", 0.3333, 0.8333, 0.0699], ["C", 0.1667, 1.0, 0.0699], ["C", 0.3333, 0.3333, 0.0699], ["C", 0.5, 0.6667, 0.0699], ["C", 0.5, 0.1667, 0.0699], ["C", 0.6667, 0.5, 0.0699], ["C", 0.8333, 0.8333, 0.0699], ["C", 0.6667, 1.0, 0.0699], ["C", 0.8333, 0.3333, 0.0699], ["C", 0.0, 0.6667, 0.0699], ["C", 0.0, 0.1667, 0.0699], ["Si", 0.1667, 0.5, 0.1121], ["Si", 0.3333, 0.8333, 0.1121], ["Si", 0.1667, 1.0, 0.1121], ["Si", 0.3333, 0.3333, 0.1121], ["Si", 0.5, 0.6667, 0.1121], ["Si", 0.5, 0.1667, 0.1121], ["Si", 0.6667, 0.5, 0.1121], ["Si", 0.8333, 0.8333, 0.1121], ["Si", 0.6667, 1.0, 0.1121], ["Si", 0.8333, 0.3333, 0.1121], ["Si", 0.0, 0.6667, 0.1121], ["Si", 0.0, 0.1667, 0.1121], ["C", 0.1667, 0.6667, 0.1262], ["C", 0.3333, 0.0, 0.1262], ["C", 0.1667, 0.1667, 0.1262], ["C", 0.3333, 0.5, 0.1262], ["C", 0.5, 0.8333, 0.1262], ["C", 0.5, 0.3333, 0.1262], ["C", 0.6667, 0.6667, 0.1262], ["C", 0.8333, 0.0, 0.1262], ["C", 0.6667, 0.1667, 0.1262], ["C", 0.8333, 0.5, 0.1262], ["C", 0.0, 0.8333, 0.1262], ["C", 0.0, 0.3333, 0.1262], ["Si", 0.1667, 0.6667, 0.1682], ["Si", 0.3333, 0.0, 0.1682], ["Si", 0.1667, 0.1667, 0.1682], ["Si", 0.3333, 0.5, 0.1682], ["Si", 0.5, 0.8333, 0.1682], ["Si", 0.5, 0.3333, 0.1682], ["Si", 0.6667, 0.6667, 0.1682], ["Si", 0.8333, 0.0, 0.1682], ["Si", 0.6667, 0.1667, 0.1682], ["Si", 0.8333, 0.5, 0.1682], ["Si", 0.0, 0.8333, 0.1682], ["Si", 0.0, 0.3333, 0.1682], ["C", 1.0, 0.5, 0.1821], ["C", 0.1667, 0.8333, 0.1821], ["C", 0.0, 0.0, 0.1821], ["C", 0.1667, 0.3333, 0.1821], ["C", 0.3333, 0.6667, 0.1821], ["C", 0.3333, 0.1667, 0.1821], ["C", 0.5, 0.5, 0.1821], ["C", 0.6667, 0.8333, 0.1821], ["C", 0.5, 1.0, 0.1821], ["C", 0.6667, 0.3333, 0.1821], ["C", 0.8333, 0.6667, 0.1821], ["C", 0.8333, 0.1667, 0.1821], ["Si", 1.0, 0.5, 0.2242], ["Si", 0.1667, 0.8333, 0.2242], ["Si", 0.0, 0.0, 0.2242], ["Si", 0.1667, 0.3333, 0.2242], ["Si", 0.3333, 0.6667, 0.2242], ["Si", 0.3333, 0.1667, 0.2242], ["Si", 0.5, 0.5, 0.2242], ["Si", 0.6667, 0.8333, 0.2242], ["Si", 0.5, 1.0, 0.2242], ["Si", 0.6667, 0.3333, 0.2242], ["Si", 0.8333, 0.6667, 0.2242], ["Si", 0.8333, 0.1667, 0.2242], ["C", 0.1667, 0.6667, 0.2383], ["C", 0.3333, 0.0, 0.2383], ["C", 0.1667, 0.1667, 0.2383], ["C", 0.3333, 0.5, 0.2383], ["C", 0.5, 0.8333, 0.2383], ["C", 0.5, 0.3333, 0.2383], ["C", 0.6667, 0.6667, 0.2383], ["C", 0.8333, 0.0, 0.2383], ["C", 0.6667, 0.1667, 0.2383], ["C", 0.8333, 0.5, 0.2383], ["C", 0.0, 0.8333, 0.2383], ["C", 0.0, 0.3333, 0.2383], ["H", 0.1667, 0.6667, 0.2621], ["H", 0.3333, 0.0, 0.2621], ["H", 0.1667, 0.1667, 0.2621], ["H", 0.3333, 0.5, 0.2621], ["H", 0.5, 0.8333, 0.2621], ["H", 0.5, 0.3333, 0.2621], ["H", 0.6667, 0.6667, 0.2621], ["H", 0.8333, 0.0, 0.2621], ["H", 0.6667, 0.1667, 0.2621], ["H", 0.8333, 0.5, 0.2621], ["H", 0.0, 0.8333, 0.2621], ["H", 0.0, 0.3333, 0.2621], ["O", 0.0944, 0.1451, 0.9127], ["O", 0.7294, 0.6328, 0.8522], ["O", 0.972, 0.3701, 0.7532], ["O", 0.9929, 0.8465, 0.7439], ["O", 0.82, 0.7097, 0.7962], ["O", 0.6742, 0.9988, 0.6988], ["Mg", 0.8324, 0.0043, 0.6715], ["O", 0.9894, 0.4911, 0.9637], ["O", 0.0812, 0.6565, 0.9018], ["O", 0.8362, 0.6734, 0.646], ["Al", 0.4955, 0.8184, 0.9482], ["O", 0.4969, 0.1778, 0.6962], ["O", 0.3676, 0.7486, 0.804], ["O", 0.6956, 0.5544, 0.6998], ["Al", 0.2072, 0.7324, 0.8175], ["Mg", 0.4967, 0.8375, 0.6742], ["Mg", 0.2854, 0.0375, 0.7892], ["Mg", 0.9878, 0.7088, 0.7736], ["Mg", 0.6312, 0.7224, 0.888], ["O", 0.3317, 0.6698, 0.6475], ["O", 0.4813, 0.6662, 0.7006], ["O", 0.6652, 0.342, 0.9623], ["Al", 0.7987, 0.864, 0.783], ["O", 0.1716, 0.8395, 0.6465], ["O", 0.0808, 0.4345, 0.8585], ["Al", 0.1745, 0.8247, 0.8827], ["O", 0.0688, 0.5562, 0.8031], ["Al", 0.9566, 0.4788, 0.8885], ["O", 0.4824, 0.9688, 0.9628], ["O", 0.8546, 0.5521, 0.7452], ["O", 0.8233, 0.6498, 0.9626], ["O", 0.6177, 0.5471, 0.9074], ["Al", 0.6712, 0.5672, 0.8149], ["Mg", 0.0994, 0.1574, 0.823], ["O", 0.0075, 0.1695, 0.6903], ["O", 0.2889, 0.2101, 0.8086], ["O", 0.494, 0.7802, 0.9117], ["Mg", 0.3444, 0.3945, 0.7828], ["O", 0.2504, 0.4392, 0.9012], ["O", 0.9364, 0.3179, 0.9057], ["O", 0.8263, 0.1542, 0.9621], ["Al", 0.6751, 0.5021, 0.9409], ["Mg", 0.5111, 0.0701, 0.7314], ["Mg", 0.0075, 0.0204, 0.7228], ["O", 0.3232, 0.173, 0.6464], ["Mg", 0.7909, 0.0306, 0.8364], ["O", 0.0062, 0.4916, 0.6486], ["O", 0.8427, 0.4561, 0.8591], ["Al", 0.0007, 0.3309, 0.6766], ["Al", 0.6636, 0.2582, 0.7921], ["O", 0.8505, 0.847, 0.6956], ["O", 0.1578, 0.8253, 0.9622], ["Mg", 0.3275, 0.9869, 0.9419], ["O", 0.8007, 0.2548, 0.816], ["Mg", 0.8282, 0.9877, 0.94], ["Mg", 0.3367, 0.5082, 0.6701], ["O", 0.8472, 0.3454, 0.6964], ["O", 0.505, 0.5073, 0.6473], ["O", 0.5043, 0.006, 0.6477], ["O", 0.4967, 0.1037, 0.8049], ["Mg", 0.3372, 0.0085, 0.6715], ["Mg", 0.6976, 0.2396, 0.8572], ["Al", 0.9925, 0.004, 0.8864], ["Al", 0.079, 0.2999, 0.8891], ["Al", 0.2488, 0.3897, 0.7251], ["Al", 0.1634, 0.1723, 0.6699], ["O", 0.8194, 0.9019, 0.9008], ["O", 0.1603, 0.3258, 0.6462], ["Al", 0.1231, 0.537, 0.7653], ["O", 0.2485, 0.7597, 0.8555], ["O", 0.9985, 0.011, 0.9645], ["O", 0.2728, 0.5198, 0.7553], ["O", 0.6898, 0.7689, 0.7497], ["O", 0.3255, 0.0393, 0.7479], ["Al", 0.9878, 0.388, 0.8233], ["O", 0.3043, 0.1441, 0.9621], ["O", 0.3115, 0.3229, 0.692], ["O", 0.007, 0.1461, 0.8619], ["O", 0.8484, 0.0368, 0.7567], ["O", 0.5011, 0.5558, 0.8071], ["Al", 0.8288, 0.3822, 0.7348], ["Al", 0.6987, 0.4851, 0.8784], ["Al", 0.154, 0.1608, 0.9489], ["O", 0.1649, 0.4666, 0.6973], ["O", 0.5125, 0.4947, 0.9624], ["O", 0.0034, 0.694, 0.6944], ["Mg", 0.5666, 0.5812, 0.7295], ["O", 0.6559, 0.8711, 0.8065], ["Mg", 0.3457, 0.1988, 0.7234], ["O", 0.8412, 0.1821, 0.648], ["Mg", 0.1775, 0.8617, 0.7255], ["O", 0.169, 0.7057, 0.7518], ["O", 0.1697, 0.0295, 0.6943], ["Mg", 0.5208, 0.9394, 0.7914], ["O", 0.3267, 0.8402, 0.698], ["O", 0.0601, 0.8955, 0.8709], ["O", 0.4805, 0.7058, 0.8578], ["O", 0.9282, 0.9752, 0.8129], ["O", 0.6596, 0.8421, 0.9641], ["O", 0.6536, 0.0446, 0.8619], ["Mg", 0.2824, 0.5961, 0.8745], ["Mg", 0.35, 0.4975, 0.9384], ["Mg", 0.8329, 0.3242, 0.9412], ["O", 0.633, 0.3937, 0.8055], ["Mg", 0.3568, 0.7244, 0.7317], ["O", 0.5256, 0.9082, 0.7493], ["Al", 0.4973, 0.7096, 0.8197], ["O", 0.1883, 0.328, 0.9638], ["O", 0.3323, 0.9455, 0.9012], ["Mg", 0.8401, 0.5124, 0.672], ["Mg", 0.4623, 0.255, 0.8305], ["O", 0.1329, 0.8413, 0.8072], ["O", 0.666, 0.8392, 0.6471], ["Mg", 0.503, 0.3417, 0.6718], ["O", 0.1314, 0.2205, 0.7449], ["Al", 0.9891, 0.2196, 0.765], ["Al", 0.8678, 0.6964, 0.7191], ["Mg", 0.6696, 0.1755, 0.674], ["Mg", 0.9493, 0.8123, 0.8317], ["O", 0.0612, 0.2934, 0.8013], ["Al", 0.6835, 0.9206, 0.7335], ["O", 0.6784, 0.239, 0.7537], ["O", 0.4152, 0.3936, 0.7429], ["Mg", 0.6754, 0.6842, 0.6709], ["O", 0.8085, 0.4794, 0.9152], ["O", 0.0131, 0.0156, 0.6455], ["O", 0.6693, 0.3423, 0.6478], ["O", 0.5619, 0.3076, 0.8674], ["Mg", 0.0082, 0.8486, 0.6683], ["Mg", 0.4763, 0.8977, 0.8786], ["Mg", 0.1653, 0.6725, 0.674], ["Mg", 0.9964, 0.6522, 0.9411], ["O", 0.3514, 0.6594, 0.9641]]}, "definitions": "The barrier for holes is the channel's valence edge less the insulator's, and that for electrons is the insulator's conduction edge less the channel's. By our own rule, the glass's valence edge passes over one filled level for every 20 anions, which in oxides usually puts it 0.2 to 0.7 eV under the highest, and with nitrogen can put it further. Its conduction edge passes over up to as many empty levels that are spread over fewer than ten atoms.", "run_times": ["r²SCAN and HSE06 on the channel's crystal (8 atoms): 8 s on 16 vCPUs (Intel Xeon).", "melt, quench and vibrations of the glass with PET-MAD, 6 runs (132 atoms): 1,480 to 3,333 s each on 4 vCPUs (AMD EPYC, Intel Xeon).", "r²SCAN relaxation of the glass in the DFT code, 6 runs (132 atoms): 103 to 296 s each on 16 vCPUs (AMD EPYC).", "levels of the glass in the DFT code, once with HSE06 and twice with dielectric-dependent PBE0, 6 runs (132 atoms): 271 to 443 s each on 16 vCPUs (AMD EPYC).", "melt and quench of the insulator on the channel with PET-MAD, 10 runs (301 atoms): 919 to 1,281 s each on 16 vCPUs (AMD EPYC, Intel Xeon).", "r²SCAN relaxation of the stack in the DFT code, 10 runs (397 atoms): 138 to 260 s each on 16 vCPUs (AMD EPYC, Intel Xeon)."]}